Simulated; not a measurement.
{"formula": "CaAgAs", "space_group": "P-62m", "property": "surface energy and work function", "of": {"face": "(1 0 -1 0)", "terminations": ["Ag, with As at 0.52 Å beneath it as cut", "CaAgAs, with Ag at 1.56 Å beneath it as cut"]}, "method": {"name": "r²SCAN on a slab", "program": "dft", "known_error": "In our r²SCAN tests, work functions were 0.2 eV too low on average and up to 0.7 (37 faces of 16 crystals), and five elements' mean surface energies within 21% of measurement; compounds' are untested."}, "notes": ["The surface stress is rough: in our test on one face of a metal, it went from 0.8 to 1.9 N/m with the mesh and the thickness.", "The slab's two sides differ, so its energy and stress are their means, and any pair of numbers is in the order of the terminations.", "The slab is bare and stoichiometric. A learned potential (PET-OMat) chose its cut and starting positions, from which r²SCAN relaxed it, with its middle held. A reconstruction may have been missed, and no other thickness was tried."], "caution": "The crystal's structure or ground state is in some doubt; see the notes after the results.", "values": {"mean_surface_energy_J_per_m2": 1.02, "work_function_eV": [3.66, 3.1], "mean_tensile_surface_stress_averaged_over_directions_N_per_m": 0.1, "outer_atoms_move_out_from_slab_middle_A": [{"Ag": -0.28}, {"Ca": -0.08, "Ag": -0.24, "As": 0.01}]}, "structure": {"cell": {"a": 7.205, "c": 4.28}, "sites": [["Ca", "3f", 0.413, 0, 0], ["Ag", "3g", 0.7498, 0, 0.5], ["As", "1a", 0, 0, 0], ["As", "2d", "1/3", "2/3", 0.5]], "relaxed_in": "r²SCAN", "starting_structure": "a measured one from the Crystallography Open Database", "slab": {"atoms": 27, "thickness_A": 18.7, "surface_cell": {"a": 4.28, "b": 7.2, "gamma": 90.0}}}, "ground_state": {"method": "r²SCAN", "program": "dft", "energy_above_hull_meV_per_atom": 0, "magnetic_order": "none"}, "notes_on_the_results": {"notes": ["The cut breaks 13.0 Ca–Ag (3.36 Å), 9.7 Ag–As (2.75 to 2.80 Å), 9.7 Ca–As (2.98 to 3.05 Å) and 6.5 Ag–Ag (3.12 Å) bonds per nm², for the two new faces together.", "Another cut of this face gives 0.96 J/m².", "The remaining notes are on the crystal's structure and ground state.", "The ground state's bands, in r²SCAN, touch or overlap only slightly, and that functional can close a real gap."]}, "run_times": {"this_property": ["The learned potential PET-OMat, first guess at the structure, which DFT may not use (9 atoms): 7 s on 4 vCPUs (AMD EPYC).", "The learned potential PET-OMat, screening and relaxations of candidate slabs, 3 runs (at most 128 atoms): from 45 s (1 face) to 2.2 min (11 faces) on 16 vCPUs (Intel Xeon), summing to 3.7 min.", "r²SCAN relaxation in a fixed cell, 5 runs (cell with vacuum): from 44 s (27 atoms, 45 k-points, 4 steps) to 2.0 min (54 atoms, 25 k-points, 4 steps) on 16 vCPUs (AMD EPYC), summing to 6.0 min.", "r²SCAN single point, 7 runs: from 59 s (18 atoms, 630 k-points) to 3.3 min (54 atoms, 56 k-points, cell with vacuum) on 16 vCPUs (AMD EPYC), summing to 11 min.", "r²SCAN single point, 3 runs (9 atoms): from 1.8 min (1,170 k-points) to 1.9 min (1,176 k-points) on 4 vCPUs (AMD EPYC), summing to 5.6 min.", "r²SCAN single point with band energies, 2 runs (cell with vacuum): 98 s (27 atoms, 104 k-points, bands at 26 k-points) and 1.8 min (36 atoms, 49 k-points, bands at 13 k-points) on 16 vCPUs (AMD EPYC).", "Together these used 6.8 vCPU-hours.", "These runs were for 5 cuts of its faces together."]}}